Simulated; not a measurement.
{"property": "hyperfine couplings of a paramagnetic defect, as ESR and ENDOR would see them", "host": "rutile SnO₂", "formula": "SnO2", "defect": "Y on a site of Sn", "symbol": "Y_Sn", "charge": 0, "spin_S": "1/2", "method": "Every coupling is calculated by DFT, and not measured, in the plane-wave PAW program VASP 6.6.1 (a patched build), with the tensors as in Szász, Hornos, Marsman and Gali (Phys. Rev. B 88, 075202). Each is under its method's name: the screened hybrid HSE06; DD-PBE0, an unscreened hybrid with a share of 1/ε∞ = 0.243 of exact exchange (with ε∞ from r²SCAN in our DFT code); the meta-GGA r²SCAN; or the GGA PBEsol. With less exact exchange a trapped carrier tends to spread further. The cell has 120 sites, on r²SCAN's lattice from our DFT code, with the Γ point alone, a cutoff of 400 eV and the PAW files O, Sn_d_GW and Y_sv. The starting structure and the spin came from an earlier search over sites, shapes and spins, in r²SCAN and HSE06 in our DFT code. HSE06 relaxed it at that spin, aiming at forces under 0.05 eV/Å. Each method was then made self-consistent at that one structure and spin, from HSE06's orbitals. The contact term includes VASP's perturbative term for the core's polarisation at O, which VASP finds with a GGA's potential in every method. It leaves out the frozen core's polarisation at Sn and Y. The calculation is scalar-relativistic, with no spin–orbit coupling, and so has no g shift and no orbital term. It has no vibrations either. Nuclear spins, moments and abundances are from EasySpin's table, after Stone (IAEA INDC(NDS)-0658 and 0650).", "lab_check": "For nuclei other than transition-metal guests' own, the method passed its check against 73 measured couplings of 45 centres: HSE06's median error in a coupling's size was 7%, with 65 within 30%. DD-PBE0's was 7%, r²SCAN's 10% and PBEsol's 19%. HSE06's median error in 16 measured quadrupole couplings' sizes was 8%, and 58 of 71 centres had the point group of their source's model. Signs weren't checked, and many of the measured values were read from abstracts or from others' tables. Another 8 measured centres have no finished calculation.", "known_error": "In tests in HSE06 on a few centres, the largest coupling of the atom with the most spin changed by up to 7% in a cell twice as large (5 centres, in SiC, AlN, Si₃N₄ and HfO₂), by up to 3% with a higher cutoff and finer grids (9 centres), and by under 1% when relaxed further (10). In the first two of those tests, weaker couplings changed by up to 11% and 6%. All of those were at the Γ point. For five more centres in smaller cells of InGaZnO₄, In₂O₃ and ZnO, three of them at a mean-value point, the higher cutoff and finer grids changed none by over 4%. In narrower gaps the spin reaches further, and the errors are larger: for Se⁺ in Si, in PBEsol, 512 sites on a mesh changed the nearest Si's coupling by about 20%, and a weaker one by over a factor of two. Each PAW file was tested on a few small radicals or free ions, against all-electron X2C in PySCF in the same functional, with the coupling's operator by our own code. Each isotope below has VASP's error in a for the worst test with s-like spin, and for the worst with pure p or d spin, whose a comes from polarisation alone, where there was such a test. Those errors are percentages of the all-electron HSE06 value, and a positive one lies on the side away from zero. With p or d spin, much of r²SCAN's and PBEsol's difference from HSE06 in a is this error in the core's treatment, so b and the atoms' spins compare the functionals more fairly. The field gradients weren't tested in that way. Quadrupole couplings of B, Zn, Ga, Ge and In may be somewhat off. Searching 47 defects again, with three times the random moves, found a state that was over 0.1 eV lower at 5 of their 154 stable charges (3%), all in oxides.", "definitions": "Couplings are for H = S·A·I, with the state's whole spin S, and include the sign of the isotope's magnetic moment. The isotropic part a is the contact term. The axial part b is half of the dipolar principal value of largest size, so an axial tensor has a + 2b along its axis and a − b across it. At g = 2, 28.0 MHz splits a line by 1 mT. Vzz is the electric field gradient's principal value of largest size, and η is |Vxx − Vyy|/|Vzz|. In the methods other than HSE06, b and Vzz are from the principal values whose axes lie nearest to HSE06's. An atom's spin is the net spin, in electrons, of all the space that is nearer to it than to any other atom, so a vacancy's is shared among its neighbours. The parts by angular momentum are those within its PAW sphere, which misses much of a diffuse orbital and can take in some of a neighbour's. Places are in Å from the defect's middle. They and the axes are in the Cartesian frame of the primitive cell below. A small v is a vacancy.", "structure_in_HSE06": {"in_words": "One Y lies on a 6-fold site of Sn, with 6 O at 2.13 to 2.38 Å.", "atoms_as_element_x_y_z_spin": ["Y 0.00 0.00 0.00 -0.01", "O 0.88 -0.88 -1.73 0.00", "O -1.66 -1.41 0.08 0.01", "O 1.40 1.67 0.08 0.01", "O 0.87 -0.86 1.82 0.00", "O -1.06 1.06 -1.65 0.00", "O -1.08 1.08 1.82 0.88"]}, "spin_on_all_atoms_by_element": {"HSE06": {"O": 1.02, "Sn": -0.02, "Y": -0.01}, "DD-PBE0": {"O": 1.02, "Sn": -0.02, "Y": -0.01}, "r²SCAN": {"O": 1.03, "Sn": -0.03, "Y": -0.01}, "PBEsol": {"O": 1.03, "Sn": -0.03, "Y": -0.01}}, "isotopes": {"⁸⁹Y": {"I": "1/2", "γ/2π_MHz/T": -2.095, "natural_abundance_percent": 100.0, "tests_on_radicals": {"with pure d spin": "none", "with s-like spin": {"all_electron_a_in_HSE06_MHz": -782, "VASP's_error_percent": {"HSE06": 3, "r²SCAN": 4, "PBEsol": 3}}, "VASP's_error_in_b_in_HSE06_percent": 8}}, "¹⁷O": {"I": "5/2", "γ/2π_MHz/T": -5.774, "Q_barn": -0.0256, "natural_abundance_percent": 0.038, "tests_on_radicals": {"with s-like spin": {"all_electron_a_in_HSE06_MHz": -275, "VASP's_error_percent": {"HSE06": 3, "r²SCAN": 15, "PBEsol": 6}}, "with pure p spin": {"all_electron_a_in_HSE06_MHz": -58.8, "VASP's_error_percent": {"HSE06": 5, "r²SCAN": 69, "PBEsol": 19}}, "VASP's_error_in_b_in_HSE06_percent": 2}}, "¹¹⁹Sn": {"I": "1/2", "γ/2π_MHz/T": -15.966, "natural_abundance_percent": 8.59, "tests_on_radicals": {"with s-like spin": {"all_electron_a_in_HSE06_MHz": -4108, "VASP's_error_percent": {"HSE06": -2, "r²SCAN": -3, "PBEsol": 4}}, "with pure p spin": {"all_electron_a_in_HSE06_MHz": -1134, "VASP's_error_percent": {"HSE06": -9, "r²SCAN": -22, "PBEsol": 8}}, "VASP's_error_in_b_in_HSE06_percent": 0}}}, "about_the_shells": "No symmetry was imposed on the runs. The approximate point group has those of the crystal's operations that keep the nearby atoms within 0.07 Å (0.2 Å in a flexible network, if its bonds match), and the main spins and their couplings within 15%, in HSE06 or on a mesh if one was run. Spins and tensors are averaged over it, since the supercell and its k-point often have less symmetry than the defect. Where they split like nuclei by more than that, the group found is too low. A shell is the nuclei of one element that lie about as far from the defect's middle and whose principal values match within about 5% of the largest, by symmetry or by chance. Its values are their mean, and its place, neighbours and axis are those of one of them. Only the defect's own atoms, those with the most spin and the most strongly coupled are given, and none that lies nearly as close to the defect's image in the next cell. The values are for one frozen structure, whose spin can be gathered on fewer atoms than ESR finds. A real centre that hops or tunnels between like distortions shows their average, and one on another of the host's sites may differ.", "approximate_point_group": "Cs", "shells": [{"nucleus": "⁸⁹Y", "count": 1, "role": "the defect's own", "place_Å": "0.00 0.00 0.00", "from_the_nearest_atom_with_the_most_spin_Å": 2.38, "neighbours": "6 O at 2.13 to 2.38 Å", "spin_on_each_atom": {"HSE06": -0.005, "DD-PBE0": -0.005, "r²SCAN": -0.007, "PBEsol": -0.005}, "spin_in_its_sphere_in_HSE06": {"s": -0.001, "p": -0.005, "d": -0.006}, "isotropic_a_MHz": {"HSE06": 4.32, "DD-PBE0": 4.44, "r²SCAN": 4.12, "PBEsol": 2.84}, "axial_b_MHz": {"HSE06": 0.2, "DD-PBE0": 0.2, "r²SCAN": 0.2, "PBEsol": 0.08}, "principal_values_in_HSE06_MHz": [4.72, 4.27, 3.98], "axis_of_b_in_HSE06": "-0.51 0.51 0.70"}, {"nucleus": "¹⁷O", "count": 1, "role": "the one with the most spin in HSE06", "place_Å": "-1.08 1.08 1.82", "neighbours": "2 Sn at 2.14 to 2.15 Å and 1 Y at 2.38 Å", "spin_on_each_atom": {"HSE06": 0.878, "DD-PBE0": 0.876, "r²SCAN": 0.631, "PBEsol": 0.42}, "spin_in_its_sphere_in_HSE06": {"s": 0.013, "p": 0.696}, "isotropic_a_MHz": {"HSE06": -49.7, "DD-PBE0": -49.2, "r²SCAN": -71.0, "PBEsol": -15.4}, "core's_part_of_a_in_HSE06_MHz": 110, "axial_b_MHz": {"HSE06": -129, "DD-PBE0": -129, "r²SCAN": -93.8, "PBEsol": -59.9}, "principal_values_in_HSE06_MHz": [-307, 80.7, 77.4], "axis_of_b_in_HSE06": "0.71 0.71 0.00", "quadrupole_coupling_eQVzz/h_MHz": {"HSE06": -13.9, "DD-PBE0": -13.9, "r²SCAN": -8.55, "PBEsol": -3.46}, "η_in_HSE06": 0.46}, {"nucleus": "¹¹⁹Sn", "count": 1, "place_Å": "-2.60 2.59 1.66", "from_the_nearest_atom_with_the_most_spin_Å": 2.14, "neighbours": "6 O at 1.99 to 2.14 Å", "spin_on_each_atom": {"HSE06": -0.006, "DD-PBE0": -0.006, "r²SCAN": -0.007, "PBEsol": -0.005}, "spin_in_its_sphere_in_HSE06": {"s": -0.003, "p": -0.007, "d": -0.003, "f": 0.001}, "isotropic_a_MHz": {"HSE06": 119, "DD-PBE0": 119, "r²SCAN": 132, "PBEsol": 130}, "axial_b_MHz": {"HSE06": 4.53, "DD-PBE0": 4.47, "r²SCAN": 4.04, "PBEsol": 2.58}, "principal_values_in_HSE06_MHz": [128, 117, 112], "axis_of_b_in_HSE06": "0.70 -0.70 0.09"}, {"nucleus": "¹¹⁹Sn", "count": 1, "place_Å": "-0.02 0.02 3.37", "from_the_nearest_atom_with_the_most_spin_Å": 2.15, "neighbours": "6 O at 1.99 to 2.15 Å", "spin_on_each_atom": {"HSE06": -0.006, "DD-PBE0": -0.006, "r²SCAN": -0.007, "PBEsol": -0.005}, "spin_in_its_sphere_in_HSE06": {"s": -0.003, "p": -0.006, "d": -0.003, "f": 0.001}, "isotropic_a_MHz": {"HSE06": 105, "DD-PBE0": 105, "r²SCAN": 121, "PBEsol": 128}, "axial_b_MHz": {"HSE06": 5.33, "DD-PBE0": 5.27, "r²SCAN": 4.57, "PBEsol": 2.96}, "principal_values_in_HSE06_MHz": [116, 104, 96.3], "axis_of_b_in_HSE06": "0.56 -0.56 0.61"}, {"nucleus": "¹¹⁹Sn", "count": 2, "place_Å": "-2.48 -2.27 4.86", "from_the_nearest_atom_with_the_most_spin_Å": 4.74, "neighbours": "6 O at 2.06 to 2.08 Å", "spin_on_each_atom": {"HSE06": 0.0, "DD-PBE0": 0.0, "r²SCAN": -0.001, "PBEsol": -0.001}, "spin_in_its_sphere_in_HSE06": {"d": 0.001}, "isotropic_a_MHz": {"HSE06": 19.2, "DD-PBE0": 19.0, "r²SCAN": 31.7, "PBEsol": 27.8}, "axial_b_MHz": {"HSE06": -0.94, "DD-PBE0": -0.95, "r²SCAN": -0.45, "PBEsol": -0.22}, "principal_values_in_HSE06_MHz": [20.2, 20.1, 17.3], "axis_of_b_in_HSE06": "-0.46 -0.55 0.70"}, {"nucleus": "¹¹⁹Sn", "count": 1, "place_Å": "-2.49 2.48 4.86", "from_the_nearest_atom_with_the_most_spin_Å": 3.63, "neighbours": "6 O at 2.06 to 2.08 Å", "spin_on_each_atom": {"HSE06": 0.0, "DD-PBE0": 0.0, "r²SCAN": -0.001, "PBEsol": -0.001}, "isotropic_a_MHz": {"HSE06": 13.3, "DD-PBE0": 13.4, "r²SCAN": 25.3, "PBEsol": 28.1}, "axial_b_MHz": {"HSE06": -0.47, "DD-PBE0": -0.46, "r²SCAN": -0.39, "PBEsol": -0.26}, "principal_values_in_HSE06_MHz": [13.9, 13.6, 12.3], "axis_of_b_in_HSE06": "-0.46 0.46 0.75"}, {"nucleus": "¹¹⁹Sn", "count": 2, "place_Å": "2.28 2.53 -1.53", "from_the_nearest_atom_with_the_most_spin_Å": 4.96, "neighbours": "6 O at 2.03 to 2.08 Å", "spin_on_each_atom": {"HSE06": 0.0, "DD-PBE0": 0.0, "r²SCAN": 0.0, "PBEsol": -0.001}, "isotropic_a_MHz": {"HSE06": 12.4, "DD-PBE0": 12.3, "r²SCAN": 23.7, "PBEsol": 20.3}, "axial_b_MHz": {"HSE06": -0.7, "DD-PBE0": -0.71, "r²SCAN": -0.41, "PBEsol": -0.27}, "principal_values_in_HSE06_MHz": [13.2, 13.1, 11.0], "axis_of_b_in_HSE06": "-0.54 -0.42 0.73"}, {"nucleus": "¹⁷O", "count": 2, "place_Å": "1.32 1.58 3.25", "from_the_nearest_atom_with_the_most_spin_Å": 2.84, "neighbours": "3 Sn at 2.06 to 2.10 Å", "spin_on_each_atom": {"HSE06": 0.024, "DD-PBE0": 0.024, "r²SCAN": 0.04, "PBEsol": 0.041}, "spin_in_its_sphere_in_HSE06": {"s": 0.001, "p": 0.022}, "isotropic_a_MHz": {"HSE06": -2.49, "DD-PBE0": -2.44, "r²SCAN": -4.21, "PBEsol": -1.15}, "core's_part_of_a_in_HSE06_MHz": 3.67, "axial_b_MHz": {"HSE06": -4.72, "DD-PBE0": -4.76, "r²SCAN": -6.98, "PBEsol": -6.58}, "principal_values_in_HSE06_MHz": [-11.9, 2.37, 2.08], "axis_of_b_in_HSE06": "0.90 -0.15 0.42", "quadrupole_coupling_eQVzz/h_MHz": {"HSE06": 6.4, "DD-PBE0": 6.38, "r²SCAN": 5.72, "PBEsol": 5.75}, "η_in_HSE06": 0.21}], "agreement_between_methods": {"about": "Each is against HSE06. The overlap is 1 − Σ|s − s′|/Σ(|s| + |s′|) over all atoms, and is 1 where their spins are the same. The counts and the mean are over the shells above that have a principal value of 5 MHz or more in HSE06, and the mean is of the changes' sizes, in the principal value whose axis lies nearest to that of HSE06's largest. DD-PBE0 has nearly HSE06's share of exact exchange in this host, so their agreement is little test.", "DD-PBE0": {"overlap_of_the_atoms'_spins": 1.0, "shells_with_the_same_sign_of_a": "7 of 7", "same_strongest_shell": true, "mean_change_in_the_largest_principal_value_percent": 1}, "r²SCAN": {"overlap_of_the_atoms'_spins": 0.75, "shells_with_the_same_sign_of_a": "7 of 7", "same_strongest_shell": true, "mean_change_in_the_largest_principal_value_percent": 46}, "PBEsol": {"overlap_of_the_atoms'_spins": 0.55, "shells_with_the_same_sign_of_a": "7 of 7", "same_strongest_shell": true, "mean_change_in_the_largest_principal_value_percent": 43}}, "host_crystal": {"space_group": "P4_2/mnm", "primitive_cell_Å": ["0.0000 0.0000 3.2007", "4.7596 0.0000 0.0000", "0.0000 4.7596 0.0000"], "supercell_matrix": [[-2, 2, -1], [2, -1, -2], [-2, -2, 1]], "nearest_image_Å": 12.4}, "run_times": ["a rough start in PBEsol or PBEsol+U, an HSE06 relaxation, and the couplings in HSE06 and then in the three other methods, in VASP (120 atoms): 4,524 s on 16 vCPUs (Intel Xeon)."]}